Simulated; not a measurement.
{"formula": "Ge2Sb2Se5", "space_group": "P-3m1", "property": "Bader charges", "method": {"name": "r²SCAN+rVV10, with Bader's analysis of the density", "program": "our DFT code", "known_error": "In our tests on over 100 crystals, our DFT code's and VASP's mean charges of an element differed by 0.01 e in the median, and by about 0.3 e at most, in perchlorates, where our DFT code's match a calculation with all the electrons."}, "notes": ["Sites are numbered by element in the order of the structure's list, and are given only where an element's atoms differ by 0.05 e or more.", "A Bader charge is not an oxidation state: in a salt it's usually smaller, and in an alloy it also counts how the atoms share the space.", "Our own script averages the atoms' charges, and gives any maximum of the density on a bond between two like atoms of a non-metal or metalloid to those atoms.", "The values leave out spin–orbit coupling.", "The remaining notes are on the crystal's structure and ground state.", "The ground state's two gaps alone don't show whether spin–orbit coupling has inverted the bands."], "caution": "The crystal's structure or ground state is in some doubt; see the notes after the results.", "values": {"mean_charges_e": {"Ge": 0.72, "Sb": 0.97, "Se": -0.68}, "charges_of_unlike_sites_e": {"Se1": -0.72, "Se2": -0.6, "Se3": -0.74}, "mean_basin_volumes_Å3": {"Ge": 18.0, "Sb": 22.3, "Se": 28.6}}, "structure": {"cell": {"a": 3.997, "c": 16.174}, "sites": [["Ge", "2d", "1/3", "2/3", 0.0998], ["Sb", "2c", 0, 0, 0.3156], ["Se", "1a", 0, 0, 0], ["Se", "2d", "1/3", "2/3", 0.4114], ["Se", "2d", "1/3", "2/3", 0.8027]], "relaxed_in": "r²SCAN+rVV10", "starting_structure": "a calculated one, made by putting other elements into a structure from the Materials Project or the Crystallography Open Database and relaxing it with the learned potential PET-OMat"}, "ground_state": {"method": "r²SCAN+rVV10", "program": "our DFT code", "energy_above_hull_meV_per_atom": 41, "magnetic_order": "none"}, "notes_on_the_results": {"notes": ["The remaining notes are on the crystal's structure and ground state.", "In r²SCAN+rVV10, a gap as narrow as this crystal's is often half the real one, or less."]}, "run_times": {"this_property": ["Our DFT code, r²SCAN+rVV10 single point with Bader charges (9 atoms, 225 k-points): 13 s on 4 vCPUs (AMD EPYC)."]}}